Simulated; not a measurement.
{"property": "capture of carriers at a defect's level", "host": "β-Ga₂O₃", "formula": "Ga2O3", "space_group": "C2/m", "defect": "S on a site of O next to a vacancy of Ga", "symbol": "S_O–v_Ga", "level": "(-1/-2)", "lies_on": "site 1 of Ga's 2 kinds (4 O at a mean 1.84 Å in the crystal) and site 1 of O's 3 kinds (3 Ga at a mean 1.91 Å in the crystal)", "method": "Every value is calculated by DFT, and not measured, in our plane-wave PAW DFT code. Each is under its method's name: the screened hybrid HSE06; DD-r²SCAN, which is r²SCAN with a share of 1/ε∞ = 0.265 of unscreened exact exchange; the middle-range hybrid HISS; or plain r²SCAN, whose gap is too narrow. The cell has 170 sites, on r²SCAN's lattice, with one mean-value k-point and smooth cutoffs centred on 510 eV (HSE06 and HISS) and 540 eV (DD-r²SCAN and r²SCAN). Each charge's start came from a search of many sites, shapes and spins in r²SCAN and HSE06, on an earlier build. HSE06 relaxed those starts. To find two states that a downhill path joins, one charge's structure is then given the other charge and relaxed. Each method relaxed both states at those spins, and followed each along the line through the minima, with closed shells kept unpolarised. Lower electronic states were searched for at both minima's structures, and not at the other points. The points take a looser SCF tolerance than the default, which moved a test's energy by under 0.2 meV. Where the carrier leaves its orbital on the defect, the difference of the two curves is extended as a straight line. Levels have Kumagai and Oba's correction (Phys. Rev. B 89, 195205), and count from that method's own band edges. The ions beyond the cell are added, as a second vibration that a point charge displaces, to the relaxation energies, Huang–Rhys factors, light, barriers and cross-sections. Cross-sections follow Alkauskas, Yan and Van de Walle (Phys. Rev. B 90, 075202), on each method's anharmonic curves. All take HSE06's electron–phonon coupling with the bands within 26 meV of the edge, uncorrected for the cell's charge, and a point charge's Sommerfeld factor at HSE06's harmonic mean mass. That analysis is by our own code. There is no spin–orbit coupling, dispersion term, vibrational entropy or narrowing of the gap by vibrations.", "lab_check": {"result": "This kind missed most of the marks that were set before it was compared with measurements. Only its levels passed. The figures are HSE06's, mostly for Si, Ge and GaN, and no gate oxide or silicon nitride was checked.", "levels": "Passed in HSE06 and DD-r²SCAN, and missed in the other two. 55 of 57 were found, and missed by 0.13 eV on average (10% of the gap), and by up to 0.67. DD-r²SCAN's missed by 0.13, HISS's by 0.18 and r²SCAN's by 0.28. Differences within a host missed by 0.14 eV, which is 90% of their mean size, though those over 0.2 eV had the right sign in 93% of pairs. The only three in oxides (Ga₂O₃ and ZnO) were all about 0.4 eV too shallow (34 to 71% of their depth). HSE06's gaps of GaN and AlN are 8% too narrow, and the other hybrids' 5 to 16% too wide. Oxides' gaps may be further off.", "relaxation_energies": "Missed. 20 were too large by 0.17 eV on average (53% of the measured mean), as an offset and not a factor, and the other hybrids' were larger still. In GaN about 0.07 eV of that comes from how the measured ones are defined. Changes within a host were good to 28%, and those over 0.1 eV had the right sign in 96% of pairs. Ten phonon energies were 37% too low, largely as they leave out the ions beyond the cell.", "light": "Missed. All 16 energies were too low, by 0.45 eV on average (17%; DD-r²SCAN's missed by 12% and HISS's by 11%) and by up to 1.3 in ZnO, though changes over 0.2 eV within a host all had the right sign. Ten widths in GaN were within 11% on average, but their order was unreliable.", "cross_sections": "Missed badly. 30 of 44 got a value. The 16 that release under three times their relaxation energy were off by a median factor of 10, and by up to 10⁵. The other 14 were off by a median factor of about 6,000, and by up to 10¹⁰ or more, nearly all too low, as were all 7 at attractive centres.", "barriers": "Missed. The cross-sections' own had a value for only 11, which missed by 0.02 eV on average, or as much as their size. Of the 16 classical barriers on the curves, 8 were under 0.1 eV, and the rest were 0.12 to 2.3 eV. So a high barrier or a small cross-section here doesn't show that the real capture is slow."}, "known_error": "A random sample, of 69 levels of 25 defects, was repeated in HSE06 in a cell about twice as large, at one k-point. In gaps over 2 eV the levels moved by 0.3% of the gap on average, the relaxation energies by 1.5% of their mean and the barriers by 5% of theirs. In narrower gaps those were 1.3%, 7% and 27%, the last mostly in a few cases. Cross-sections typically moved under twofold, but at worst by over 10⁵ (in Ge). By the later, fuller set of those repeats, about one in nine distances between the minima, and one in seven Huang–Rhys factors, moved by 10% or more. Searching 26 crossings in all coordinates changed their barriers by about 20% of their mean, and lowered 5 by over 0.1 eV. In a small cell, VASP's HSE06 repeated 172 sums of the two relaxation energies to 0.3% of their mean in the wider gaps, and to 0.5% in the narrower. In one more it ended in another electronic state, and was 55% higher. A barrier that rests on an extended curve is rough. Searching 61 defects again, with three times the random moves, found a lower state at 7 of their 183 stable charges (4%).", "definitions": "Q is the mass-weighted distance along the straight line from the higher charge's minimum (x = 0) to the lower's (x = 1). A charge's relaxation energy is its energy at the other's structure above its own minimum. Its phonon energy is from the cell's curvature along Q about that minimum, and its Huang–Rhys factor counts the phonons in its relaxation. A barrier on the curves is the least classical energy at which the two states meet, with the carrier at its band's edge. Tunnelling or a crossing off the line can make a real activation energy far lower, and a repulsive centre's field adds to it. Marcus's is (released − λ)²/4λ, for the mean relaxation energy λ, where the two are within twofold. A capture is inverted if it releases more than the final charge's relaxation energy. Light's energies are vertical ones, between the level and that band's edge. They're given where they lie in the gap and both charges keep the carrier on the defect, and don't show that it glows. A width is at half height, for a Gaussian. It takes one vibration along the line for all those in the cell, and so is narrower than they would give wherever soft and stiff ones both take part. A cross-section is for direct capture by many phonons alone, into one final structure, and is the coefficient over √(3kT/m), with the density-of-states mass. It leaves out capture through excited or hydrogen-like states, other vibrations, Auger capture and light, so a real one can be far larger. The carrier is taken to be in its band, though many oxides trap holes by themselves. A host's atom between the sites, with an empty site beside it, has sometimes just swung aside by about 1 Å, with its bonds whole. A small v is a vacancy.", "notes_with_values_in_HSE06_unless_they_name_another_method": ["In this host HSE06 traps a hole with no defect, about 0.24 eV from its band's edge. So a defect binds one only by as much as its level is deeper than that.", "Some of these results are doubtful; see the notes after them."], "band_gap_eV": {"HSE06": 4.21, "DD-r²SCAN": 5.54, "HISS": 5.39, "r²SCAN": 3.02}, "level_above_valence_band_eV": {"HSE06": 2.69, "DD-r²SCAN": 3.21, "HISS": 3.3, "r²SCAN": 1.61}, "distance_between_the_minima_u½Å": {"HSE06": 4.98, "DD-r²SCAN": 5.24, "HISS": 5.47, "r²SCAN": 4.74}, "longest_move_of_an_atom_Å": {"HSE06": 0.77, "DD-r²SCAN": 0.79, "HISS": 0.81, "r²SCAN": 0.74}, "part_of_each_relaxation_energy_from_ions_beyond_the_cell_eV": 0.3, "states": [{"charge": -1, "net_spin_μB": 0, "structure_in_HSE06": "One Ga lies between the sites, with 5 O at 1.83 to 2.24 Å. One Ga lies between the sites, with 6 O at 1.91 to 2.16 Å. One S lies 0.64 Å from a 3-fold site of O, with 1 O at 1.72 Å and 2 Ga at 2.30 to 2.60 Å. A 4-fold site of Ga is empty, 2.19 Å from the Ga, 1.79 Å from the Ga and 4.89 Å from the S. A 4-fold site of Ga is empty, 4.83 Å from the Ga, 1.82 Å from the Ga and 1.30 Å from the S. A 4-fold site of Ga is empty, 1.44 Å from the Ga, 4.45 Å from the Ga and 6.92 Å from the S. Of the host's other atoms, these have drawn apart: Ga–O from 1.94 to 2.66 Å.", "relaxation_energy_eV": {"HSE06": 2.18, "DD-r²SCAN": 2.41, "HISS": 2.69, "r²SCAN": 1.43}, "phonon_energy_meV": {"HSE06": 65, "DD-r²SCAN": 65, "HISS": 67, "r²SCAN": 60}, "Huang_Rhys_factor": {"HSE06": 33.0, "DD-r²SCAN": 36.0, "HISS": 40.0, "r²SCAN": 23.0}}, {"charge": -2, "net_spin_μB": 1, "structure_in_HSE06": "One Ga lies between the sites, with 6 O at 1.86 to 2.22 Å. One Ga lies between the sites, with 6 O at 1.94 to 2.03 Å. One S lies 0.39 Å from a 3-fold site of O, with 2 Ga at 2.31 Å and 5 O at 2.83 to 2.96 Å. A 4-fold site of Ga is empty, 2.09 Å from the Ga, 1.83 Å from the Ga and 5.12 Å from the S. A 4-fold site of Ga is empty, 4.73 Å from the Ga, 1.78 Å from the Ga and 1.51 Å from the S. A 4-fold site of Ga is empty, 1.54 Å from the Ga and 4.50 Å from the Ga.", "relaxation_is_a_rough_one_from_an_extended_curve_in": "HSE06, DD-r²SCAN, HISS and r²SCAN", "relaxation_energy_eV": {"HSE06": 3.12, "DD-r²SCAN": 3.47, "HISS": 3.59, "r²SCAN": 2.95}, "phonon_energy_meV": {"HSE06": 38, "DD-r²SCAN": 39, "HISS": 39, "r²SCAN": 38}, "Huang_Rhys_factor": {"HSE06": 77.0, "DD-r²SCAN": 85.0, "HISS": 88.0, "r²SCAN": 74.0}}], "electron_capture": {"reaction": "S_O–v_Ga(-1) + e⁻ → S_O–v_Ga(-2)", "centre": "repulsive", "energy_released_eV": {"HSE06": 1.51, "DD-r²SCAN": 2.33, "HISS": 2.09, "r²SCAN": 1.41}, "Marcus's_barrier_eV": {"HSE06": 0.12, "DD-r²SCAN": 0.03, "HISS": 0.09}, "absorbed_light_that_frees_the_carrier_eV": {"HSE06": 3.7, "DD-r²SCAN": 4.74, "HISS": 4.79, "r²SCAN": 2.84}, "no_cross_section": "No usable electron–phonon coupling was obtained."}, "hole_capture": {"reaction": "S_O–v_Ga(-2) + h⁺ → S_O–v_Ga(-1)", "centre": "attractive", "energy_released_eV": {"HSE06": 2.69, "DD-r²SCAN": 3.21, "HISS": 3.3, "r²SCAN": 1.61}, "barrier_on_the_curves_eV": {"DD-r²SCAN": "not found, as the level stops moving", "r²SCAN": 0.02}, "Marcus's_barrier_eV": {"HSE06": 0.0, "DD-r²SCAN": 0.01, "HISS": 0.0}, "emitted_light_eV": {"HSE06": 0.51, "DD-r²SCAN": 0.8, "HISS": 0.6, "r²SCAN": 0.18}, "no_cross_section": "No usable electron–phonon coupling was obtained."}, "agreement_between_methods": {"the_level_lies": {"in the gap's upper half": "HSE06, DD-r²SCAN, HISS and r²SCAN"}, "the_lower_barrier_on_the_curves_is": {"the hole's": "HSE06, HISS and r²SCAN"}, "the_electron's_capture_is": {"not inverted": "HSE06, DD-r²SCAN, HISS and r²SCAN"}, "the_hole's_capture_is": {"inverted": "HSE06, DD-r²SCAN, HISS and r²SCAN"}, "range_of_λ_among_the_hybrids_as_percent_of_its_mean": 17}, "atoms_in_HSE06": {"orbital_that_takes_the_carrier": "By Löwdin's projections at x = 0.43 and one k-point, which can make like atoms differ, it has 55% on S1 (mostly p) and 24% on O1 (mostly p), and 2% on the half of the atoms that is furthest from the defect.", "bonds_and_near_distances_that_change_most_Å_from_-1_to_-2": ["O1–S1 1.723 → 2.826", "Ga4–O1 2.659 → 1.922", "Ga2–O4 2.513 → 2.216", "Ga3–S1 2.603 → 2.308", "O1–O10 2.720 → 2.967", "O1–Ga1 2.164 → 1.947", "O1–O7 2.761 → 2.933", "Ga5–O9 2.129 → 1.988", "O5–O4 3.028 → 2.889"], "shortest_distances_between_a_vacancy's_neighbours_Å": ["O–S 1.72 → 2.83 (2.95 in the perfect crystal)", "O–O 2.82 → 2.74 (3.04 in the perfect crystal)", "O–O 2.72 → 2.97 (2.96 in the perfect crystal)", "O–O 2.76 → 2.93 (3.04 in the perfect crystal)", "O–O 2.83 → 2.88 (2.95 in the perfect crystal)", "O–S 2.86 → 2.86 (2.95 in the perfect crystal)"], "columns": "atom | place at x = 0, in Å from the defect's middle | move to x = 1, in Å | moments at x = 0 and 1, in μB | Bader charges likewise", "nearest_atoms": ["Ga1 | 0.66 -0.10 -0.69 | 0.02 0.09 -0.05 | 0.00 0.00 | 2.04 2.05", "Ga2 | -0.21 -0.07 2.44 | 0.06 0.04 -0.10 | 0.00 0.00 | 2.00 2.01", "S1 | -0.43 0.25 -3.58 | -0.15 -0.25 -0.20 | 0.00 0.72 | -0.03 -0.51", "O1 | 0.55 1.13 -2.46 | 0.48 0.33 0.50 | 0.00 0.05 | -1.21 -1.33", "O2 | -1.82 0.00 1.57 | -0.02 -0.02 -0.02 | 0.00 0.00 | -1.33 -1.33", "O3 | 0.31 -1.41 0.73 | 0.01 0.02 -0.04 | 0.00 0.00 | -1.35 -1.35", "O4 | 0.34 1.41 0.49 | -0.02 -0.06 0.19 | 0.00 0.00 | -1.35 -1.35", "O5 | 1.67 -0.04 2.80 | 0.04 0.01 0.01 | 0.00 0.00 | -1.33 -1.33", "O6 | -0.32 -1.57 3.57 | 0.01 0.04 -0.06 | 0.00 0.00 | -1.34 -1.34", "O7 | 1.05 -1.53 -1.90 | -0.01 0.05 -0.06 | 0.00 0.04 | -1.34 -1.33", "O8 | -0.29 1.50 3.51 | -0.02 -0.02 -0.01 | 0.00 0.00 | -1.34 -1.34", "O9 | 2.63 0.07 -0.59 | 0.06 -0.09 0.08 | 0.00 0.00 | -1.34 -1.36", "O10 | -1.36 -0.06 -0.93 | 0.02 0.04 -0.03 | 0.00 0.00 | -1.36 -1.36", "O11 | -2.81 -0.02 4.69 | -0.01 0.00 0.00 | 0.00 0.00 | -1.31 -1.31", "Ga3 | -0.01 -1.60 -5.36 | -0.05 -0.01 0.01 | 0.00 0.02 | 1.97 1.94", "Ga4 | 3.11 1.45 -1.85 | -0.17 0.04 0.02 | 0.00 0.00 | 2.00 2.03", "Ga5 | 4.55 -0.03 0.34 | -0.06 0.01 0.00 | 0.00 0.00 | 2.05 2.05"]}, "curves_in_HSE06": {"columns": "x | Q in u½Å | the cell's energy in eV above its own minimum, of S_O–v_Ga(-1) | of S_O–v_Ga(-2). Brackets mark a point that the curve leaves out, as one charge's electrons are changing their state there or before it, and a dash one that wasn't obtained.", "points": ["-0.34 | -1.70 | 2.678 | (5.156)", "-0.27 | -1.37 | 1.459 | (3.940)", "-0.20 | -0.98 | 0.633 | (3.118)", "-0.14 | -0.70 | 0.283 | (2.769)", "0.00 | 0.00 | 0.000 | (2.477)", "0.14 | 0.71 | 0.166 | 2.026", "0.29 | 1.42 | 0.513 | 1.405", "0.43 | 2.13 | 0.897 | 0.916", "0.57 | 2.84 | 1.239 | 0.548", "0.71 | 3.55 | 1.503 | 0.269", "0.86 | 4.27 | 1.700 | 0.076", "1.00 | 4.98 | 1.886 | 0.000", "1.20 | 5.97 | 2.296 | 0.203", "1.33 | 6.64 | 2.803 | 0.639", "1.47 | 7.33 | 3.650 | 1.440", "1.61 | 7.99 | 4.880 | 2.642"]}, "host_crystal": {"primitive_cell_Å": ["0.0000 3.0398 0.0000", "-1.3888 0.0000 5.6410", "6.1283 -1.5199 0.0022"], "supercell_matrix": [[-2, -2, -1], [-4, 1, 0], [1, -1, -2]], "nearest_image_Å": 12.6, "means_over_directions_in_r²SCAN": {"optical_permittivity": 3.78, "static_permittivity": 11.0, "mean_longitudinal_optical_phonon_meV": 80}, "masses_of_one_band_and_valley_in_HSE06": {"electron": {"density_of_states": 0.27, "harmonic_mean": 0.27}, "hole": {"density_of_states": 3.7, "harmonic_mean": 3.6}}}, "notes_on_the_results": {"notes_with_values_in_HSE06_unless_they_name_another_method": ["This S_O–v_Ga(-1) lies 0.44 eV above the lowest that was found at that charge, which lies on site 1 of Ga's 2 kinds (4 O at a mean 1.84 Å in the crystal) and site 3 of O's 3 kinds (3 Ga at a mean 1.87 Å in the crystal). The level between the two charges' lowest states, which needs a change of site, is at 3.14 eV from the valence band's edge.", "The search for starts, in HSE06 or r²SCAN, met a state well under its own lowest S_O–v_Ga(-1), at this charge or another, in which the host had rearranged further or another defect had formed. That state wasn't taken as a start.", "At the other charge's structure S_O–v_Ga(-1) has a lower electronic state than the one whose values are given: by 0.35 eV in HSE06 (net spin 2 μB), 0.55 eV in DD-r²SCAN (net spin 2 μB), 0.54 eV in HISS (net spin 2 μB) and 0.25 eV in r²SCAN (net spin 2 μB).", "S_O–v_Ga(-2) is never the lowest charge (a negative U), by at least 0.09 eV: -1 and -3 are equal at 3.05 eV from the valence band's edge, though their lowest states and its own aren't all on one kind of site.", "In HSE06, DD-r²SCAN, HISS and r²SCAN an atom moves by over 0.6 Å, so one straight vibration describes the change only roughly.", "In DD-r²SCAN the level stops moving along the line before it reaches the valence band. An excited state, which an extended curve may follow, or other motions could still take it there, so this doesn't show that holes are captured slowly."]}, "run_times": ["HSE06 relaxation and search for lower electronic states in our DFT code, 4 runs (169 atoms): 25 to 34 s each on one H100.", "HSE06 in our DFT code: both charges' relaxations, the points of both curves, and the searches for lower electronic states (169 atoms): 284 s on one H100.", "HSE06 relaxation of the perfect supercell, and band edges in the primitive cell, in our DFT code (170 atoms): 19 s on one H200.", "DD-r²SCAN in our DFT code: both charges' relaxations, the points of both curves, and the searches for lower electronic states (169 atoms): 377 s on one H100.", "DD-r²SCAN relaxation of the perfect supercell, and band edges in the primitive cell, in our DFT code (170 atoms): 17 s on one H200.", "HISS in our DFT code: both charges' relaxations, the points of both curves, and the searches for lower electronic states (169 atoms): 362 s on one H100.", "HISS relaxation of the perfect supercell, and band edges in the primitive cell, in our DFT code (170 atoms): 51 s on one H200.", "r²SCAN in our DFT code: both charges' relaxations, the points of both curves, and the searches for lower electronic states (169 atoms): 1,347 s on 32 vCPUs (Intel Xeon 6975P-C).", "r²SCAN relaxation of the perfect supercell, and band edges in the primitive cell, in our DFT code (170 atoms): 20 s on 32 vCPUs (AMD EPYC)."]}